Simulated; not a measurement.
{"formula": "RbOsH2Br8", "space_group": "P-1", "property": "band gap", "method": {"name": "HSE06, without phonons or spin–orbit coupling", "program": "dft", "known_error": "In our one test on a magnet of a 4d or 5d metal HSE06's gap was about 2 eV wider than the measured one, and in 44 magnetic insulators of 3d metals it missed by 0.7 eV on average."}, "notes": ["Whether the gap is direct is judged in the zone of the magnetic cell, which is twice as large as the crystal's primitive cell and folds its bands.", "Spin–orbit coupling, which is left out, may change this gap.", "The remaining notes are on the crystal's structure and ground state.", "The magnetic orders were compared without spin–orbit coupling, which is strong on Os, and can change which is lowest.", "r²SCAN+rVV10 can choose the wrong magnetic order, or give one to a crystal that really has none."], "caution": "The crystal's structure or ground state is in some doubt; see the notes after the results.", "structure": {"cell": {"a": 6.485, "b": 6.483, "c": 9.122, "alpha": 76.9, "beta": 83.64, "gamma": 60.75}, "sites": [["Rb", "1a", 0, 0, 0], ["Os", "1g", 0, 0.5, 0.5], ["H", "2i", 0.3324, 0.3918, 0.1483], ["Br", "2i", 0.0013, 0.7673, 0.6498], ["Br", "2i", 0.3054, 0.1475, 0.6646], ["Br", "2i", 0.3155, 0.5482, 0.3373], ["Br", "2i", 0.3417, 0.3269, 0.0015]], "relaxed_in": "r²SCAN+rVV10", "starting_structure": "a calculated one from the Alexandria database"}, "values": {"band_gap_eV": 1.61, "gap_type": "direct", "least_direct_gap_eV": 1.61, "band_gap_with_spin_orbit_eV": null}, "ground_state": {"method": "r²SCAN+rVV10", "program": "dft", "energy_above_hull_meV_per_atom": 8, "band_gap_eV": 0.87, "band_gap_with_spin_orbit_eV": 0.7, "magnetic_order": "antiferromagnetic"}, "notes_on_the_results": {"notes": ["HSE06 with spin–orbit coupling isn't set up here for magnets. The change that the coupling makes in r²SCAN+rVV10 would leave a gap of 1.44 eV, but what it does to this partly filled shell there needn't hold in HSE06.", "The remaining notes are on the crystal's structure and ground state.", "The crystal's relaxation moved far from the starting structure.", "The crystal's strongest bonds, judged by their lengths, formed layers before its relaxation, and now form a three-dimensional network."]}, "run_times": {"this_property": ["HSE06 single point with band energies (24 atoms, 12 k-points, bands at 5 k-points, spin-polarised): 46 s on 32 vCPUs (Intel Xeon)."]}}